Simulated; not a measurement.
{"formula": "WAl4", "space_group": "Cm", "property": "relaxed structure and ground state", "method": {"name": "RPBE", "program": "dft", "in_general": "The crystal is relaxed with density functional theory in a plane-wave PAW code, using RPBE, a GGA functional, with spin. DFT starts from a learned potential's guess (PET-MAD or PET-OMat) where that lies near the starting structure, and from the starting structure too where the guess goes far. A few collinear magnetic orders are tried wherever a moment survives, and the relaxation keeps the starting symmetry unless such an order lowers it. All this is at 0 K, for perfectly ordered crystals, without zero-point energy, spin–orbit coupling, a Hubbard U or long-range dispersion forces."}, "structure": {"cell": {"a": 5.309, "b": 17.924, "c": 5.273, "beta": 100}, "sites": [["W", "2a", 0, 0, 0], ["W", "4b", 0.1607, 0.3631, 0.6618], ["Al", "2a", 0.4864, 0, 0.841], ["Al", "2a", 0.8445, 0, 0.4803], ["Al", "4b", 0.1758, 0.1182, 0.777], ["Al", "4b", 0.3056, 0.2352, 0.4102], ["Al", "4b", 0.309, 0.3766, 0.1849], ["Al", "4b", 0.3315, 0.077, 0.3053], ["Al", "4b", 0.4668, 0.25, 0.9201]], "relaxed_in": "RPBE", "starting_structure": "a calculated one from the Materials Project", "before_relaxation": {"space_group": "Cm", "cell": {"a": 5.238, "b": 17.684, "c": 5.199, "beta": 99.7}, "sites": [["W", "2a", 0, 0, 0], ["W", "4b", 0.1607, 0.3634, 0.6632], ["Al", "2a", 0.486, 0, 0.8409], ["Al", "2a", 0.8436, 0, 0.4792], ["Al", "4b", 0.1753, 0.1183, 0.7773], ["Al", "4b", 0.2987, 0.2342, 0.4128], ["Al", "4b", 0.3148, 0.3754, 0.1868], ["Al", "4b", 0.3345, 0.077, 0.3039], ["Al", "4b", 0.4672, 0.2497, 0.9216]]}}, "values": {"volume_Å3_per_atom": 16.47, "density_g_per_cm3": 5.88, "formation_energy_eV_per_atom": -0.142, "band_gap_eV": 0.0, "magnetic_order": "none"}, "notes_on_the_results": {"notes": ["Relaxed WAl₄: space group Cm, 15 atoms in the primitive cell, 16.47 Å³ per atom, 5.88 g/cm³", "Neighbours: W1 has 10 Al at 2.57 to 2.85 Å and 2 W at 3.37 Å. W2 has 11 Al at 2.57 to 2.87 Å and 1 W at 3.37 Å. Al1 and Al2 have 9 Al at 2.67 to 3.20 Å and 4 W at 2.71 to 2.87 Å. Al3 and Al5 have 3 W at 2.67 to 2.77 Å and 8 Al at 2.67 to 3.17 Å. Al4 has 8 Al at 2.69 to 3.01 Å and 2 W at 2.75 and 2.82 Å. Al6 has 2 W at 2.57 Å and 10 Al at 2.76 to 3.20 Å [distorted icosahedron]. Al7 has 9 Al at 2.65 to 3.08 Å and 2 W at 2.74 and 2.80 Å.", "Formation energy: −0.142 eV per atom, from bcc W (space group Im-3m) and fcc Al (space group Fm-3m).", "Magnetism: no moments. No lower state came from starting with parallel or opposed spins.", "Band gap (RPBE): none, so it is a metal. The density of states at the Fermi level, averaged over about 0.1 eV, is 0.39 per eV per atom."]}, "run_times": {"this_calculation": ["RPBE single point, 5 runs (15 atoms): from 7 s (135 k-points, light settings) to 14 s (160 k-points, light settings) on 4 vCPUs (AMD EPYC), summing to 57 s.", "RPBE single point, 8 runs: from 6 s (15 atoms, 135 k-points, spin-polarised, light settings) to 24 s (30 atoms, 72 k-points, spin-polarised, light settings) on 16 vCPUs, summing to 1.7 min.", "RPBE relaxation (15 atoms, 216 k-points, 7 steps): 15 s on 16 vCPUs (Intel Xeon).", "RPBE single point with band energies (15 atoms, 224 k-points, bands at 297 k-points): 21 s on 16 vCPUs (AMD EPYC).", "Together these used 41 vCPU-minutes."]}}